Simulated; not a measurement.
{"formula": "Ba4RhI2Cl", "space_group": "P2/m", "property": "electric field gradients and quadrupole couplings", "method": {"name": "r²SCAN+rVV10", "program": "dft", "known_error": "In our tests on 74 crystals, 83 quadrupole couplings of various elements lay typically 10% from the measured ones, and within 25% four times in five, though small ones can be far off."}, "notes": ["The gradients are for atoms at rest. Vzz is the tensor's principal value of largest size. A coupling is the size of eQVzz/h, for the isotope's tabulated quadrupole moment Q (Stone, IAEA, INDC(NDS)-0833, 2021). A site's number counts its element's sites in the structure's order.", "Spin–orbit coupling is left out, which can move the gradients at and beside I. In our tests it moved some heavy elements' by next to nothing, and Bi's in Bi₂Se₃ by over half.", "At Ba1, Ba2, Rh, I1 and I2, a coarser mesh of k-points may change the gradient by up to a quarter, or by 0.04 × 10²¹ V/m² where it is small."], "caution": "Some of these results are doubtful; see the notes after them.", "structure": {"cell": {"a": 8.071, "b": 4.508, "c": 8.709, "beta": 105.06}, "sites": [["Ba", "2m", 0.2329, 0, 0.7937], ["Ba", "2n", 0.2224, 0.5, 0.2025], ["Rh", "1a", 0, 0, 0], ["I", "1f", 0, 0.5, 0.5], ["I", "1g", 0.5, 0, 0.5], ["Cl", "1e", 0.5, 0.5, 0]], "relaxed_in": "r²SCAN+rVV10", "starting_structure": "a calculated one from the Alexandria database"}, "values": {"sites": {"Ba1": {"Vzz_1e21_V_per_m2": -2.42, "asymmetry": 0.94, "isotope": "137Ba", "quadrupole_coupling_size_MHz": 13.8, "highest_NQR_line_MHz": 7.86}, "Ba2": {"Vzz_1e21_V_per_m2": -4.98, "asymmetry": 0.94, "isotope": "137Ba", "quadrupole_coupling_size_MHz": 28.4, "highest_NQR_line_MHz": 16.2}, "Rh": {"Vzz_1e21_V_per_m2": 12.2, "asymmetry": 0.33}, "I1": {"Vzz_1e21_V_per_m2": 7.15, "asymmetry": 0.68, "isotope": "127I", "quadrupole_coupling_size_MHz": 119, "highest_NQR_line_MHz": 33.2}, "I2": {"Vzz_1e21_V_per_m2": 7.01, "asymmetry": 0.19, "isotope": "127I", "quadrupole_coupling_size_MHz": 117, "highest_NQR_line_MHz": 34.7}, "Cl": {"Vzz_1e21_V_per_m2": -1.82, "asymmetry": 0.27, "Vzz_axis": "towards a neighbouring Ba", "isotope": "35Cl", "quadrupole_coupling_size_MHz": 3.59, "highest_NQR_line_MHz": 1.82}}}, "ground_state": {"method": "r²SCAN+rVV10", "program": "dft", "energy_above_hull_meV_per_atom": 32, "magnetic_order": "none"}, "notes_on_the_results": {"notes": ["By Löwdin's projections, Cl's p orbital along the axis of Vzz holds 1.82 electrons, and the two across it 1.81 each on average. These counts move charge from anions to cations, so they compare only between sites with like neighbours, and to about 0.03 electron. In our tests an imbalance of under 0.2 electron followed the gradient poorly.", "Where the asymmetry is near 1, Vzz's sign and axis say little."]}, "run_times": {"this_property": ["r²SCAN+rVV10 single point with electric field gradients, 2 runs (8 atoms): 19 s (1,260 k-points) and 34 s (648 k-points) on 16 vCPUs.", "r²SCAN+rVV10 single point (8 atoms, 288 k-points): 36 s on 16 vCPUs (Intel Xeon).", "Together these used 24 vCPU-minutes."]}}